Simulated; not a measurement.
{"formula": "Cs3CuCd2F9", "space_group": "C2/m", "property": "Bader charges", "method": {"name": "r²SCAN+U (U = 3 eV on Cu), with Bader's analysis of the density", "program": "our DFT code", "known_error": "In our tests on over 100 crystals, our DFT code's and VASP's mean charges of an element differed by 0.01 e in the median, and by about 0.3 e at most, in perchlorates, where our DFT code's match a calculation with all the electrons."}, "notes": ["A Bader charge is not an oxidation state: in a salt it's usually smaller, and in an alloy it also counts how the atoms share the space.", "Our own script averages the atoms' charges, and gives any maximum of the density on a bond between two like atoms of a non-metal or metalloid to those atoms.", "The remaining notes are on the crystal's structure and ground state.", "In our tests on five chlorides and bromides, the gap in r²SCAN with a U was up to 1.5 eV too narrow. We have tested no fluoride, whose gap may be several eV too narrow.", "r²SCAN+U can choose the wrong magnetic order, or give one to a crystal that really has none.", "With a U, an order of the d orbitals can distort a crystal far more than it really does."], "structure": {"cell": {"a": 10.912, "b": 6.111, "c": 7.616, "beta": 92.37}, "sites": [["Cs", "2a", 0, 0, 0], ["Cs", "4i", 0.3299, 0, 0.6664], ["Cu", "2c", 0, 0, 0.5], ["Cd", "4i", 0.3386, 0, 0.1762], ["F", "2b", 0, 0.5, 0], ["F", "4e", 0.25, 0.25, 0], ["F", "4i", 0.1758, 0, 0.3348], ["F", "8j", 0.072, 0.2281, 0.6526]], "relaxed_in": "r²SCAN+U (U = 3 eV on Cu)", "starting_structure": "a calculated one from the Alexandria database"}, "values": {"mean_charges_e": {"Cs": 0.92, "Cu": 1.44, "Cd": 1.49, "F": -0.8}, "mean_basin_volumes_Å3": {"Cs": 30.2, "Cu": 9.2, "Cd": 14.0, "F": 14.0}}, "ground_state": {"method": "r²SCAN+U", "program": "our DFT code", "energy_above_hull_meV_per_atom": 13, "magnetic_order": "antiferromagnetic"}, "notes_on_the_results": {"notes": ["The remaining notes are on the crystal's structure and ground state.", "The crystal's relaxation began in space group P-3m1 with 15 atoms in the primitive cell, and didn't keep that symmetry."]}, "run_times": {"this_property": ["Our DFT code, r²SCAN+U single point with Bader charges (30 atoms, 72 k-points, spin-polarised): 59 s on 16 vCPUs (Intel Xeon)."]}}